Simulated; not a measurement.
{"formula": "Sc2ZrRh3Ge3", "space_group": "Amm2", "property": "orbital make-up of the electronic states", "method": {"name": "r²SCAN, with Löwdin's projections of the states", "program": "our DFT code", "known_error": "In our tests on 61 crystals, our DFT code and VASP agreed within 0.05 eV on a centre and 1 point on a share nine times in ten, but another choice of orbitals often changes a share by 10 to 60% of itself, and typically moves a centre by 0.1 eV, or by 0.3 for an early metal's d and 0.7 for a metal's p."}, "notes": ["Our DFT code projects the states on free atoms' orbitals, made orthogonal by Löwdin's method, and our own script averages over energy, so counts and shares are approximate.", "A shell's centre is the mean energy of the middle 80% of its filled states, over all its element's atoms, and its marks are the means around their 10% and 90% points. Its count includes its share of the bonds, so a formally empty shell has one too.", "Energies are from the Fermi level, and states are counted down to −12 eV, or −17 for Sc 3d, Zr 4d, Ge 4s and Ge 4p. A shell may have gaps between its marks, so its centre is a mean and needn't be a level. Weight in a distant band can pull a mark far out, and the centre too.", "Densities of states are of both spins, and are converged to about 5%, except beside narrow peaks and in dips. Those at the Fermi level are averaged over about 0.1 eV, so beside a steep edge they take in its tail.", "The rest of the states lies in shells that aren't named, such as most elements' outer s, or in no orbital, as between the atoms. Most metals' empty p shells aren't projected on, so their neighbours' counts and shares take in part of that weight.", "The d shell of Sc is wide enough to take in part of the neighbours' states, so its weight in the filled states and at the Fermi level can be too high."], "values": {"filled_shells": {"Sc 3d": {"electrons_per_atom": 1.8, "centre_eV": -2.3, "lower_mark_eV": -6.4, "upper_mark_eV": -0.5}, "Zr 4d": {"electrons_per_atom": 3.0, "centre_eV": -2.62, "lower_mark_eV": -6.6, "upper_mark_eV": -0.6}, "Rh 4d": {"electrons_per_atom": 8.3, "centre_eV": -2.93, "lower_mark_eV": -4.9, "upper_mark_eV": -1.3}, "Ge 4s": {"electrons_per_atom": 1.3, "centre_eV": -9.47, "lower_mark_eV": -10.3, "upper_mark_eV": -5.7}, "Ge 4p": {"electrons_per_atom": 3.1, "centre_eV": -3.4, "lower_mark_eV": -5.4, "upper_mark_eV": -1.0}}, "states_at_the_fermi_level_per_eV_per_atom": 0.49, "mean_states_per_eV_per_atom_in_ranges_from_the_fermi_level": {"−1.5 to 0 eV": 0.58, "−0.3 to 0 eV": 0.36, "0 to 0.3 eV": 0.5, "0 to 1.5 eV": 0.53}, "shares_at_the_fermi_level_percent": {"Rh 4d": 38, "Sc 3d": 22, "Zr 4d": 17, "Ge 4p": 15, "Ge 4s": 2, "the rest": 5}, "states_at_the_fermi_level_per_eV_per_atom_of_its_element": {"Sc 3d": 0.48, "Zr 4d": 0.76, "Rh 4d": 0.56, "Ge 4s": 0.029, "Ge 4p": 0.23}}, "structure": {"cell": {"a": 3.879, "b": 11.503, "c": 6.65}, "sites": [["Sc", "4d", 0, 0.2116, 0], ["Zr", "2a", 0, 0, 0.3674], ["Rh", "2b", 0.5, 0, 0.0341], ["Rh", "4e", 0.5, 0.1209, 0.6649], ["Ge", "2a", 0, 0, 0.7925], ["Ge", "4e", 0.5, 0.1683, 0.2879]], "relaxed_in": "r²SCAN", "starting_structure": "a calculated one from the Open Quantum Materials Database"}, "ground_state": {"method": "r²SCAN", "program": "our DFT code", "energy_above_hull_meV_per_atom": 3, "magnetic_order": "none"}, "notes_on_the_results": {"notes": ["Within 1.5 eV of the Fermi level the density of states, per eV and atom and averaged over about 0.1 eV, is highest (0.95) at −1.25 eV. Within 1.5 eV of the Fermi level it is lowest (0.29) at −0.25 eV."]}, "run_times": {"this_property": ["Our DFT code, r²SCAN single point with density of states (9 atoms, 324 k-points, 2,448-point k-mesh for the density of states): 42 s on 16 vCPUs (AMD EPYC)."]}}